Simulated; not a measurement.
{"material": "amorphous As₇Se₇₃S₂₀", "family": "selector and phase-change alloys", "design": {"base": "Se", "second": "S", "second_percent": 20, "third": "As", "third_percent": 7, "fourth": null, "fourth_percent": 0}, "nominal_atomic_percent": {"As": 7.0, "S": 20.0, "Se": 73.0}, "method": "One cell of this glass, which learned potentials quenched from the melt and DFT then relaxed. One cell's values scatter about the glass's. The melts were cooled under a load, which was chosen to bring six trial glasses near their measured densities. So fast a quench leaves more disorder than a real glass has, and the composition may really crystallise or unmix. VASP then calculated the cells in r²SCAN+rVV10 at one k-point, without spin. A cell counts as relaxed if no force is over 0.15 eV/Å. A learned potential proposes how the ions follow a strain or a field, and directions in which it slides are pinned. That can leave one cell's modulus a fifth too high. The moduli are Voigt's averages, an upper bound. Neighbours are counted within 0.4 Å of the sum of their covalent radii but not across four-membered rings, and their means are over the atoms. The mean bond length averages each kind of bond's median. The formation energy is from the elements' crystals and molecules, whose runs had their own cutoff and k-meshes, with no correction. The electrons' responses are plain r²SCAN's. The spectrum is of independent electrons on a finer mesh, with the empty bands raised by HSE06's shift. Tauc's line is fitted where α is 100,000 to 400,000 per cm. The index is at 1550 nm, from that spectrum alone. The index leaves out the defects' absorption, below the Tauc gap or under 0.25 eV in r²SCAN. A nearly gapless cell's index can be a fifth from the others'.", "check_against_measurements": {"summary": "Against measurements on chalcogenide films and glasses, this method's mean error, and its root-mean-square error in a change, were: density 3% low and 4% (32 cases, and 1 with no value); Young's modulus 14% low and 20% (32 cases); index 7% high and 11% (18 cases); dielectric constant κ 4% high and 24% (8 cases, and 2 with no value); Tauc gap 22% low and 29% (27 cases). Over amorphous materials of all sorts, they were 1% high and 2% for 50 bond lengths, and 1% high and 13% for 53 coordination numbers. Between like materials the Tauc gap did no better than predicting no change. There were too few cases to judge dielectric constant κ. No formation energy or thermal conductivity was compared.", "properties": {"density": {"bar": "met", "least_change_taken_as_resolved": "10%"}, "Young's modulus": {"bar": "missed, with an error in a change of 20%, against a bar of 13% and 44% for predicting no change", "least_change_taken_as_resolved": "22%"}, "refractive index": {"bar": "missed, with an error in a change of 11%, against a bar of 3.5% and 22% for predicting no change", "least_change_taken_as_resolved": "13%"}, "mean bond length": {"bar": "missed, with an error in a change of 2.7% among films, against a bar of 2% and 22% for predicting no change", "least_change_taken_as_resolved": "4%"}, "mean coordination number": {"bar": "missed, with an error in a change of 13% (15% among films), against a bar of 10% and 69% for predicting no change", "least_change_taken_as_resolved": "17%"}}, "failed": {"Tauc gap, between like materials": "an error in a change of 29%, against a bar of 9% and 24% for predicting no change"}}, "atoms_in_the_cell": {"As": 6, "S": 20, "Se": 72}, "density_g_per_cm3": 3.835, "youngs_modulus_gpa": 12.173, "mean_coordination": 2.041, "mean_bond_length_angstrom": 2.31, "formation_energy_ev_per_atom": 0.085, "bulk_modulus_gpa": 10.671, "shear_modulus_gpa": 4.647, "failures": [], "structure_from_the_learned_potential": {"cubic_cell_side_angstrom": 14.273, "positions_angstrom": {"As": [[6.398, 5.466, 5.024], [7.795, 4.643, 8.368], [0.363, 5.994, 0.813], [12.323, 1.582, 10.215], [8.728, 13.98, 2.633], [1.46, 3.185, 7.564]], "S": [[0.202, 11.095, 4.071], [13.835, 3.06, 2.472], [8.313, 3.07, 3.525], [8.119, 0.412, 14.104], [12.943, 1.902, 5.457], [13.549, 1.019, 13.154], [7.948, 3.66, 12.811], [7.169, 5.859, 10.189], [6.626, 13.408, 6.313], [11.116, 12.879, 5.377], [9.633, 11.924, 2.468], [13.829, 3.005, 13.043], [7.443, 14.24, 12.245], [4.014, 9.373, 11.329], [10.692, 8.705, 2.292], [12.258, 1.955, 3.597], [11.102, 8.237, 11.256], [12.797, 9.266, 11.68], [11.33, 8.268, 6.41], [9.635, 12.215, 10.5]], "Se": [[12.841, 11.08, 10.423], [11.704, 3.794, 12.859], [6.836, 2.922, 5.131], [3.749, 4.188, 10.639], [4.537, 8.35, 9.401], [8.887, 1.261, 8.448], [8.577, 5.522, 11.84], [6.688, 8.584, 13.718], [14.096, 6.151, 12.732], [1.384, 14.032, 10.694], [8.509, 8.473, 2.523], [8.714, 6.14, 4.978], [6.389, 13.248, 3.121], [2.435, 1.74, 4.097], [6.536, 11.217, 6.356], [5.156, 12.121, 13.994], [0.713, 3.827, 9.759], [3.661, 0.286, 7.865], [7.454, 10.058, 1.099], [3.087, 12.543, 10.381], [10.428, 11.709, 0.394], [2.145, 10.441, 11.089], [5.11, 13.888, 1.248], [12.467, 14.115, 8.572], [9.663, 0.177, 4.868], [6.958, 2.422, 8.974], [4.269, 2.635, 2.724], [1.786, 9.987, 7.195], [1.84, 7.132, 11.996], [5.259, 7.306, 0.78], [4.582, 14.058, 5.766], [0.988, 7.57, 3.556], [11.515, 12.537, 11.696], [6.62, 5.497, 1.402], [3.791, 2.635, 7.929], [9.668, 9.679, 6.054], [0.74, 8.305, 1.326], [12.652, 11.116, 0.976], [1.898, 12.314, 3.344], [9.952, 4.127, 4.545], [10.368, 0.69, 14.135], [10.451, 6.822, 7.886], [0.526, 0.034, 8.299], [5.829, 5.584, 7.386], [12.38, 5.718, 1.651], [2.846, 1.69, 13.379], [6.073, 3.95, 13.954], [3.382, 10.662, 0.413], [7.976, 12.077, 11.885], [14.204, 12.39, 14.095], [4.461, 2.244, 11.793], [0.657, 8.27, 8.31], [6.657, 11.267, 8.766], [9.988, 1.747, 10.517], [0.371, 6.535, 6.758], [11.75, 6.645, 9.806], [3.516, 10.692, 2.723], [3.077, 3.328, 0.855], [6.787, 9.037, 9.288], [12.756, 3.598, 8.973], [0.076, 0.21, 0.884], [10.316, 11.7, 7.053], [4.117, 8.225, 5.323], [10.808, 2.921, 0.534], [1.015, 3.621, 3.956], [6.31, 8.24, 4.664], [11.257, 7.472, 0.566], [0.225, 0.321, 5.499], [3.154, 6.756, 3.702], [3.656, 5.758, 12.487], [0.173, 11.422, 6.236], [2.372, 5.302, 6.818]]}}, "structure_relaxed_by_dft": {"cubic_cell_side_angstrom": 14.317, "positions_angstrom": {"As": [[6.284, 4.961, 5.093], [7.546, 4.564, 8.587], [0.496, 6.098, 0.856], [12.279, 1.703, 10.172], [8.739, 13.941, 2.711], [1.514, 3.32, 7.662]], "S": [[0.197, 11.282, 4.009], [14.109, 2.975, 2.416], [8.144, 3.024, 3.389], [8.284, 0.387, 14.191], [13.02, 2.237, 5.497], [13.743, 1.052, 12.966], [8.136, 4.027, 13.109], [6.782, 5.744, 10.389], [6.188, 13.534, 6.419], [11.142, 12.836, 5.404], [9.668, 11.887, 2.495], [13.873, 3.058, 12.994], [7.609, 0.083, 12.295], [4.308, 9.184, 11.236], [10.77, 8.663, 2.283], [12.465, 2.015, 3.632], [11.298, 8.39, 11.305], [13.02, 9.414, 11.617], [11.265, 8.024, 6.391], [9.75, 12.507, 10.414]], "Se": [[12.988, 11.262, 10.394], [11.713, 3.781, 12.934], [6.951, 2.608, 5.207], [3.694, 4.029, 10.719], [4.451, 8.338, 9.171], [8.991, 1.515, 8.454], [8.425, 5.798, 11.831], [6.533, 8.62, 13.896], [14.165, 6.311, 12.864], [1.73, 13.937, 11.297], [8.6, 8.336, 2.514], [8.516, 5.963, 5.189], [6.381, 13.297, 3.11], [2.679, 1.851, 4.187], [6.708, 11.438, 6.218], [5.304, 12.053, 14.034], [0.815, 3.804, 9.898], [3.322, 0.277, 8.201], [7.414, 10.003, 1.227], [3.402, 12.562, 10.56], [10.404, 11.721, 0.405], [2.557, 10.466, 11.365], [5.201, 13.918, 1.16], [11.939, 0.097, 8.402], [9.525, 14.281, 5.033], [6.868, 2.273, 9.059], [4.347, 2.476, 2.579], [1.782, 10.045, 7.241], [1.92, 7.103, 12.026], [4.963, 7.409, 0.83], [3.967, 13.592, 6.183], [1.023, 7.773, 3.701], [11.625, 12.689, 11.653], [6.247, 5.591, 1.599], [3.829, 2.58, 7.857], [9.746, 9.563, 6.022], [0.797, 8.42, 1.434], [12.654, 11.172, 0.95], [1.866, 12.501, 3.249], [9.812, 4.197, 4.208], [10.533, 0.595, 14.291], [10.434, 6.766, 8.044], [14.302, 0.139, 8.083], [5.633, 5.405, 7.363], [12.567, 5.683, 1.679], [2.964, 1.285, 13.225], [6.173, 4.045, 14.124], [3.393, 10.76, 0.328], [8.081, 12.274, 11.796], [14.202, 12.359, 13.985], [4.605, 2.123, 11.781], [0.509, 8.383, 8.302], [6.922, 11.074, 8.587], [9.973, 2.174, 10.543], [0.264, 6.627, 6.765], [11.846, 6.722, 9.907], [3.509, 10.878, 2.668], [3.133, 3.061, 0.716], [6.757, 8.809, 8.885], [12.899, 3.71, 8.995], [0.239, 0.152, 0.635], [10.516, 11.545, 7.069], [4.39, 8.938, 5.012], [10.953, 2.822, 0.603], [1.196, 3.67, 3.88], [6.488, 8.206, 4.57], [11.384, 7.401, 0.583], [0.057, 0.401, 5.75], [3.223, 7.116, 3.97], [3.626, 5.626, 12.559], [0.247, 11.523, 6.201], [2.32, 5.485, 6.876]]}}, "run_times": ["melt and quench on a learned NEP in LAMMPS, and an anneal on PET-MAD-S 1.6, 6 runs (98 to 102 atoms): 983 to 1,191 s each on 4 vCPUs (AMD EPYC).", "r²SCAN+rVV10 relaxation in VASP, 6 runs (98 to 102 atoms): 874 to 10,057 s each on 16 vCPUs (AMD EPYC, Intel Xeon).", "r²SCAN response to a field in VASP, 4 runs (98 to 102 atoms): 1,195 to 3,200 s each on 16 vCPUs (AMD EPYC, Intel Xeon).", "r²SCAN+rVV10 force constants in VASP, 4 runs (98 to 102 atoms): 750 to 1,534 s each on 16 vCPUs (AMD EPYC).", "r²SCAN+rVV10 elastic constants in VASP, 6 runs (98 to 102 atoms): 1,247 to 3,764 s each on 16 vCPUs (AMD EPYC).", "HSE06 levels in VASP, 4 runs (98 to 102 atoms): 189 to 258 s each on 16 vCPUs (AMD EPYC).", "r²SCAN optical spectrum in VASP, 4 runs (98 to 102 atoms): 730 to 1,911 s each on 16 vCPUs (AMD EPYC)."]}